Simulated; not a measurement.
{"formula": "Na2Mg(CO3)2", "space_group": "R-3", "property": "the elastic constants, and the bulk, shear and Young's moduli", "method": {"name": "small strains, starting from the crystal as relaxed in optB88-vdW", "program": "VASP 6.6.1", "run_in": "optB88-vdW", "as_run": ["VASP strained the relaxed crystal, in optB88-vdW."], "by_quantity": ["bulk modulus: optB88-vdW, Hill's mean"], "in_general": "The cell is strained slightly along each independent direction, its atoms are relaxed, and the elastic constants are read from the stresses, in the ground state's own method and magnetic order. The moduli are Hill's means for a dense polycrystal at 0 K. They say how a perfect crystal gives at first, and nothing of when it yields or breaks. Our DFT code, VASP or ABINIT gives the forces and stresses, and our own scripts fit the constants to them. Outside our DFT code they also relax the atoms, and they correct VASP's stress for its cutoff."}, "notes": ["VASP strained the relaxed crystal, in optB88-vdW."], "caution": "Some of these results are doubtful; see the notes after them.", "structure": {"cell": {"a": 4.952, "c": 16.307}, "sites": [["Na", "6c", 0, 0, 0.1977], ["Mg", "3a", 0, 0, 0], ["C", "6c", 0, 0, 0.4095], ["O", "18f", 0.0432, 0.448, 0.2558]], "relaxed_in": "optB88-vdW", "starting_structure": "a measured one from the Crystallography Open Database"}, "values": {"bulk_modulus_in_GPa": 74, "shear_modulus_in_GPa": 40, "Young's_modulus_in_GPa": 102}, "notes_on_the_results": {"notes": ["Elastic constants in GPa (atoms relaxed under strains of about 1%, x along a and y in the plane of a and b): C₁₁ = 180, C₁₂ = 47.6, C₁₃ = 33.7, C₃₃ = 105, C₄₄ = 24.5, C₁₄ = −12.8, C₁₅ = 5.7.", "A polycrystal, by Hill's mean: bulk modulus 74.3 GPa, shear modulus 40.0 GPa, Young's modulus 102 GPa, Poisson's ratio 0.27. The crystal is so anisotropic that the mean is only a rough guide, since Reuss's and Voigt's bounds put the shear modulus between 33.6 and 46.3 GPa."]}, "run_times": {"this_calculation": ["The learned potential PET-OMat, finite-difference Hessian to precondition DFT's relaxation, 5 runs (11 atoms): 8 to 9 s each on 4 vCPUs (Intel Xeon), summing to 44 s.", "VASP, optB88-vdW relaxation in a fixed cell for the elastic constants, 5 runs (11 atoms, 196 k-points): from 96 s (2 steps) to 5.0 min (3 steps) on 16 vCPUs, summing to 19 min.", "Together these used 5.0 vCPU-hours."]}}